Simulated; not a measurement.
{"formula": "BiAlTeCl4", "space_group": "I-4", "property": "orbital make-up of the electronic states", "method": {"name": "r²SCAN+rVV10, with Löwdin's projections of the states", "program": "our DFT code", "known_error": "In our tests on 61 crystals, our DFT code and VASP agreed within 0.05 eV on a centre and 1 point on a share nine times in ten, but another choice of orbitals often changes a share by 10 to 60% of itself, and typically moves a centre by 0.1 eV, or by 0.3 for an early metal's d and 0.7 for a metal's p."}, "notes": ["Our DFT code projects the states on free atoms' orbitals, made orthogonal by Löwdin's method, and our own script averages over energy, so counts and shares are approximate.", "A shell's centre is the mean energy of the middle 80% of its filled states, over all its element's atoms, and its marks are the means around their 10% and 90% points. Its count includes its share of the bonds, so a formally empty shell has one too.", "Energies are from the valence-band top, and states are counted down to −17 eV. A shell may have gaps between its marks, so its centre is a mean and needn't be a level. Weight in a distant band can pull a mark far out, and the centre too.", "The shares of the highest filled and the lowest empty state are means over any states that are degenerate with them. Those within 0.3 eV can differ, since a flatter band nearby can outweigh that state.", "The rest of the states lies in shells that aren't named, such as most elements' outer s, or in no orbital, as between the atoms.", "These states are calculated without spin–orbit coupling, which would split Bi 6p and Te 5p, and could mix or swap the make-up of the band edges.", "The remaining notes are on the crystal's structure and ground state.", "Without spin–orbit coupling, the gap in r²SCAN+rVV10 of a compound of Pb, Bi or Po can be far wider than the real one, as it is in PbTe and Bi₂Te₃.", "With spin–orbit coupling a gap in r²SCAN+rVV10 is usually too narrow, so it needn't be nearer the real one than the gap without."], "values": {"filled_shells": {"Bi 6s": {"electrons_per_atom": 1.9, "centre_eV": -9.84, "lower_mark_eV": -11.8, "upper_mark_eV": -4.5}, "Bi 6p": {"electrons_per_atom": 2.3, "centre_eV": null, "lower_mark_eV": null, "upper_mark_eV": -0.5}, "Al 3p": {"electrons_per_atom": 1.5, "centre_eV": null, "lower_mark_eV": null, "upper_mark_eV": -2.6}, "Te 5s": {"electrons_per_atom": 1.9, "centre_eV": -9.69, "lower_mark_eV": -11.7, "upper_mark_eV": -6.3}, "Te 5p": {"electrons_per_atom": 4.1, "centre_eV": -1.23, "lower_mark_eV": -4.4, "upper_mark_eV": -0.1}, "Cl 3p": {"electrons_per_atom": 5.5, "centre_eV": -2.44, "lower_mark_eV": -4.3, "upper_mark_eV": -1.2}}, "shares_within_0.3_eV_of_the_valence_band_top_percent": {"Te 5p": 70, "Bi 6p": 14, "Cl 3p": 10, "Bi 6s": 3, "Te 5s": 1, "the rest": 1}, "shares_within_0.3_eV_of_the_conduction_band_bottom_percent": {"Bi 6p": 64, "Te 5p": 19, "Cl 3p": 7, "Te 5s": 2, "Bi 6s": 1, "Al 3p": 1, "the rest": 6}, "shares_of_the_highest_filled_state_percent": {"Te 5p": 68, "Bi 6p": 15, "Cl 3p": 12, "Bi 6s": 3, "Te 5s": 1, "the rest": 1}, "shares_of_the_lowest_empty_state_percent": {"Bi 6p": 66, "Te 5p": 17, "Cl 3p": 5, "Te 5s": 2, "Bi 6s": 1, "Al 3p": 1, "the rest": 8}}, "structure": {"cell": {"a": 12.208, "c": 11.465}, "sites": [["Bi", "8g", 0.0581, 0.1652, 0.1242], ["Al", "8g", 0.0728, 0.2997, 0.4576], ["Te", "8g", 0.0556, 0.1585, 0.8612], ["Cl", "8g", 0.0487, 0.1366, 0.3877], ["Cl", "8g", 0.0781, 0.6326, 0.5142], ["Cl", "8g", 0.112, 0.6477, 0.1848], ["Cl", "8g", 0.1845, 0.2947, 0.6028]], "relaxed_in": "r²SCAN+rVV10", "starting_structure": "a measured one from the Crystallography Open Database"}, "ground_state": {"method": "r²SCAN+rVV10", "program": "our DFT code", "energy_above_hull_meV_per_atom": 10, "magnetic_order": "none"}, "notes_on_the_results": {"notes": ["Part of Bi 6p lies far down, among the s bands, which pull its lower mark down to −8.4 eV, and can pull its centre too, which comes out at −2.62 eV, so neither is given as a value.", "Part of Al 3p lies far down, among the s bands, which pull its lower mark down to −14.8 eV, and can pull its centre too, which comes out at −8.28 eV, so neither is given as a value."]}, "run_times": {"this_property": ["Our DFT code, r²SCAN+rVV10 single point with density of states (28 atoms, 3×3×3 k-mesh, 7×7×7 k-mesh for the density of states): 2.0 min on 16 vCPUs (AMD EPYC)."]}}